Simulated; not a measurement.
{"step": "NbH2(Cp)* → NbH(Cp)* + H*", "abbreviations": {"Cp": "cyclopentadienyl, C5H5"}, "face": "NbSi₂(10-12)", "about": "Part of a network of reactions for the thermal atomic layer deposition of NbSi2 on itself. The slab was cut from the crystal at rev-vdW-DF2's lattice (a = 4.810, c = 6.607 Å), and is 7.6 Å thick, with its lowest 52% of atoms held and Si outermost. In rev-vdW-DF2 it had the lowest surface energy, by only 1 to 3%, of 24 endings of 6 low-index faces that aren't polar, each in its smallest cell, at chemical potentials midway between those of the film's equilibria with its two neighbouring solids. In rev-vdW-DF2's tests of this slab with Cl, CO and an adatom, a finer k-mesh than the energies' moved an energy of adsorption by up to 0.006 eV (0.5%), a wider cell (where the site was the same) by 0.01 eV (1.0%), and more held layers by 0.03 eV (2.5%), where the percentages are of those energies' mean size.", "method": "Plane-wave PAW DFT in our DFT code. rev-vdW-DF2 made the structures and vibrations, from starts that learned potentials proposed, and r²SCAN+rVV10, optB88-vdW and RPBE are single points on those structures. optB88-vdW is close kin to rev-vdW-DF2, so their agreement shows little, and RPBE has no dispersion, so it binds large fragments too weakly. A star marks what is adsorbed. Each fragment is alone in its cell on a clean face, where a film that grows is crowded and rough. Energies are electronic, with no zero-point energy unless they say so. The slab is Nb27Si60, with its lowest 45 atoms held, in a cell of 1.53 nm² by 25 Å, with a dipole correction. Its k-mesh is 2×2 shifted for structures and 3×3 shifted for energies, which are extrapolated from a Gaussian smearing of 0.2 eV. Each energy had a search for lower electronic states. rev-vdW-DF2's also tested for a magnet, and the other methods have spin only where it found one. Wavenumbers are with the slab held still, so by the reduced mass the stretch of a bond to one of its atoms is too low, by up to about half where that atom is much the lighter. Reactants and products are each at their lowest found, and apart, from runs that aren't among those timed here. Atoms count as bonded within 1.22 times the sum of their covalent radii plus 0.1 Å, and hollows of different stacking aren't told apart.", "search": "The learned potential PET-MAD began 18 scans and 40 guesses with the bonds half made, and refined the lowest, which it also tried at 24 other places. Another learned potential climbed from 32 copies of the lowest tops. DFT tried 2 of the lowest paths, and a lower one may exist. Moves between sites and conformers are taken to be faster than the step. One calculator jumped between all these structures, which is the likely cause of any warning on its trajectory's energy.", "known_errors": ["Against 15 barriers of small molecules on Ru, Rh, Ir and NiAl, derived from measurements (three are those of functionals that match molecular beams, one of them RPBE), the mean absolute error was 0.41 eV (46% of the mean size) in rev-vdW-DF2, 0.50 (55%) in r²SCAN+rVV10, 0.35 (39%) in optB88-vdW and 0.16 (18%) in RPBE. On average rev-vdW-DF2 put the 7 from the gas 0.56 eV (77%) too low, the 5 splittings on the surface 0.29 eV (31%) too low and the 3 recombinations 0.28 eV (22%) too high. In rev-vdW-DF2, 29 differences between them of over 0.2 eV (0.87 on average) were 58% off, and 86% had the right sign. So rev-vdW-DF2 missed our pass mark (0.2 eV and 25%, with differences under 50% off and 85% right in sign). RPBE met it. Trends between faces are barely tested. No measured case had a halogen, a precursor or a large ligand, or was on Mo or a silicide.", "In all 26 whole reactions that were checked against tabulated enthalpies (of metal halides, carbonyls and RuO₄), all four methods put the way from the gaseous precursor to the film too far uphill, by a mean 1.6 to 1.9 eV a molecule (47% to 57% of the mean size). Their spread doesn't show this error, and how it's shared among the steps is unknown.", "A random 162 steps were searched again on PET-MAD alone, about three times as hard and from another seed. In rev-vdW-DF2 its top was over 0.1 eV lower (about 14% of a typical barrier) in 24, and that much higher in 11. Only 10 of the lower ones were converged saddles that lead to the products, and those were at most 0.5 eV lower.", "As a test of the program alone, VASP made r²SCAN+rVV10 single points on the same structures for 1099 steps of smaller fragments without spin. Its barriers differed from our DFT code's by a mean 0.004 eV (0.6% of their mean size), and by at most 0.03."], "outcome": "The top is a saddle that was converged on DFT's forces, with a negative curvature along its mode. DFT relaxations from its two sides gave the structures before and after it. Those could stop at 0.05 eV/Å, so either may be a shelf and no true minimum.", "top_above_the_reactants_eV": {"rev-vdW-DF2": 0.25, "r²SCAN+rVV10": 0.14, "optB88-vdW": 0.28, "RPBE": 0.07, "range": "0.21 eV, 114% of their mean size (0.14 eV without RPBE)"}, "reaction_energy_eV": {"rev-vdW-DF2": -0.22, "r²SCAN+rVV10": -0.32, "optB88-vdW": -0.18, "RPBE": -0.41, "range": "0.23 eV, 81% of their mean size (0.14 eV without RPBE)", "signs": "agree"}, "rates": {"about": "By transition-state theory, at kT/h over the highest in free energy of the top and the two sides, with no tunnelling, diffusion or count of equivalent paths. Where two fragments meet, a constant is per site, and is to be multiplied by both coverages. The adsorbate's atoms vibrate harmonically on a rigid slab, with imaginary modes and those under 50 cm⁻¹ raised to that, which understates the entropy of what is loosely bound.", "°C": [200, 300, 400], "forward": {"rev-vdW-DF2_zero_point_change_to_the_top_eV": -0.04, "rev-vdW-DF2_prefactor_over_the_top_at_300_°C_per_s": "9.9e+12", "log10_rate_constant_per_s": {"rev-vdW-DF2": [10.7, 11.2, 11.5], "r²SCAN+rVV10": [12.0, 12.2, 12.4], "optB88-vdW": [10.4, 10.9, 11.3], "RPBE": [12.7, 12.8, 12.8], "range": [2.3, 1.9, 1.5], "range_without_RPBE": [1.6, 1.3, 1.1]}}, "backward": {"rev-vdW-DF2_zero_point_change_to_the_top_eV": -0.06, "rev-vdW-DF2_prefactor_over_the_top_at_300_°C_per_s": "1.0e+13", "log10_rate_constant_per_s": {"rev-vdW-DF2": [8.5, 9.4, 10.0], "r²SCAN+rVV10": [8.7, 9.5, 10.1], "optB88-vdW": [8.7, 9.5, 10.0], "RPBE": [8.5, 9.3, 9.9], "range": [0.2, 0.2, 0.2], "range_without_RPBE": [0.2, 0.1, 0.1]}}}, "in_rev-vdW-DF2": {"apart": {"NbH2(Cp)*": "Nb to 3 Nb and 3 Si; H to 2 Nb (×2)", "NbH(Cp)*": "Nb to 2 Nb and 4 Si; H to 1 Nb", "H*": "H to 1 Nb and 1 Si"}, "along_the_path": {"before": {"eV_against_the_top_on_the_structures_mesh": -0.08, "parting_Nb1–H12_Å": 1.97, "bonded": "Nb to 2 Nb and 4 Si; H to 1 Nb (×2)"}, "top": {"eV_against_the_top_on_the_structures_mesh": 0.0, "parting_Nb1–H12_Å": 2.45, "bonded": "Nb to 2 Nb and 4 Si; H to 1 Nb and 1 Si; H to 1 Nb"}, "after": {"eV_against_the_top_on_the_structures_mesh": -0.04, "parting_Nb1–H12_Å": 3.09, "bonded": "Nb to 2 Nb and 4 Si; H to 1 Nb and 1 Si; H to 1 Nb"}}, "at_the_top": {"bonds_to_the_slab_Å": {"Nb1–Si(s)": [2.57, 2.61, 2.66, 2.88], "Nb1–Nb(s)": [2.93, 3.5], "H12–Si(s)": [1.86], "H12–Nb(s)": [1.95], "H13–Nb(s)": [1.97]}, "own_bonds_Å": {"Nb1–C2": 2.41, "Nb1–C4": 2.44, "C2–C4": 1.43, "Nb1–C6": 2.45, "C4–C6": 1.43, "Nb1–C8": 2.42, "C6–C8": 1.42, "Nb1–C10": 2.4, "C2–C10": 1.43, "C8–C10": 1.43, "Nb1–H13": 1.86}, "bader_charge_e": 0.04, "bader_charges_e": {"Nb1": 1.22, "C2": -0.14, "C4": -0.14, "C6": -0.13, "C8": -0.14, "C10": -0.13}, "work_function_eV": {"clean": 4.98, "with_it": 4.25}, "d_band_centre_of_the_bonded_atoms_when_clean_eV": 0.64, "largest_move_of_a_slab_atom_Å": 0.64, "wavenumbers_cm-1": "289i 49 60 70 148 166 192 325 332 343 576 588 597 665 792 796 813 822 825 886 889 994 1002 1047 1051 1106 1202 1247 1295 1346 1350 1383 1411 1417 3134 3140 3149 3153 3162", "structure_Å": "Nb1 0.00 0.00 1.06; C2 1.37 -0.56 2.96; H3 2.46 -0.56 2.91; C4 0.52 -1.68 2.75; H5 0.84 -2.68 2.47; C6 -0.82 -1.26 2.99; H7 -1.71 -1.88 2.92; C8 -0.81 0.12 3.33; H9 -1.67 0.73 3.58; C10 0.55 0.55 3.32; H11 0.90 1.55 3.56; H12 -1.47 -1.91 0.62; H13 0.32 1.83 1.19; Si(s) -0.34 -0.27 -1.57; Nb(s) -2.74 -1.27 -0.71; Nb(s) 0.44 2.29 -0.72; Si(s) 1.48 -1.85 -0.59; Si(s) 2.29 0.49 -0.09; Si(s) -2.06 1.17 0.05; Si(s) -1.50 -3.54 -0.27"}}, "doubts": ["Some of these results are doubtful; see the notes after them."], "notes_on_the_results": {"doubts": ["NbH2(Cp)* moves an atom of the slab by 1.54 Å, so it doesn't simply lie on the face as that was cut."]}, "run_times": ["a search for a fragment's poses with the learned potential PET-MAD (100 atoms): 2,174 s on 16 vCPUs (Intel Xeon).", "a search for a step's saddles with the learned potential PET-MAD (100 atoms): 1,110 s on 16 vCPUs (Intel Xeon).", "rev-vdW-DF2 search for a saddle and its ends in our DFT code, with the learned potential PET-MAD choosing the steps (100 atoms): 1,152 s on 16 vCPUs (Intel Xeon).", "rev-vdW-DF2 relaxation of a slab in our DFT code (87 atoms): 33 s on 16 vCPUs (AMD EPYC).", "rev-vdW-DF2 single point on a slab in our DFT code, with a search for lower electronic states, 3 runs (87 to 100 atoms): 16 to 422 s each on 16 vCPUs (AMD EPYC, Intel Xeon).", "r²SCAN+rVV10 single point on a slab in our DFT code, with a search for lower electronic states, 2 runs (87 to 100 atoms): 89 to 125 s each on 16 vCPUs (AMD EPYC).", "optB88-vdW single point on a slab in our DFT code, with a search for lower electronic states, 2 runs (87 to 100 atoms): 43 to 48 s each on 16 vCPUs (AMD EPYC).", "RPBE single point on a slab in our DFT code, with a search for lower electronic states, 2 runs (87 to 100 atoms): 24 to 58 s each on 16 vCPUs (AMD EPYC, Intel Xeon).", "searches for saddles and their ends with a learned potential, and not DFT (100 atoms): 20 s on one shared H100.", "rev-vdW-DF2 force constants of an adsorbate by finite differences in our DFT code, 3 runs (100 atoms): 361 to 1,497 s each on 16 vCPUs (AMD EPYC, Intel Xeon)."]}